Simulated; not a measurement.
{"formula": "RbGeI3", "space_group": "Pnma", "property": "orbital make-up of the electronic states", "method": {"name": "r²SCAN+rVV10, with Löwdin's projections of the states", "program": "our DFT code", "known_error": "In our tests on 61 crystals, our DFT code and VASP agreed within 0.05 eV on a centre and 1 point on a share nine times in ten, but another choice of orbitals often changes a share by 10 to 60% of itself, and typically moves a centre by 0.1 eV, or by 0.3 for an early metal's d and 0.7 for a metal's p."}, "notes": ["Our DFT code projects the states on free atoms' orbitals, made orthogonal by Löwdin's method, and our own script averages over energy, so counts and shares are approximate.", "A shell's centre is the mean energy of the middle 80% of its filled states, over all its element's atoms, and its marks are the means around their 10% and 90% points. Its count includes its share of the bonds, so a formally empty shell has one too.", "Energies are from the valence-band top, and states are counted down to −17 eV. A shell may have gaps between its marks, so its centre is a mean and needn't be a level. Weight in a distant band can pull a mark far out, and the centre too.", "The shares of the highest filled and the lowest empty state are means over any states that are degenerate with them. Those within 0.3 eV can differ, since a flatter band nearby can outweigh that state.", "The rest of the states lies in shells that aren't named, such as most elements' outer s, or in no orbital, as between the atoms. Most metals' empty p shells aren't projected on, so their neighbours' counts and shares take in part of that weight.", "These states are calculated without spin–orbit coupling, which would split I 5p and Rb 4p.", "The remaining notes are on the crystal's structure and ground state.", "The gap of a halide in r²SCAN+rVV10 is typically 25 to 35% too narrow, by our tests.", "With spin–orbit coupling a gap in r²SCAN+rVV10 is usually too narrow, so it needn't be nearer the real one than the gap without."], "caution": "The crystal's structure or ground state is in some doubt; see the notes after the results.", "values": {"filled_shells": {"Rb 4p": {"electrons_per_atom": 6.0, "centre_eV": -10.54, "lower_mark_eV": -10.6, "upper_mark_eV": -10.5}, "Ge 4s": {"electrons_per_atom": 2.0, "centre_eV": -6.47, "lower_mark_eV": -9.4, "upper_mark_eV": -0.4}, "Ge 4p": {"electrons_per_atom": 1.9, "centre_eV": null, "lower_mark_eV": null, "upper_mark_eV": -1.8}, "I 5p": {"electrons_per_atom": 5.3, "centre_eV": -1.83, "lower_mark_eV": -3.5, "upper_mark_eV": -0.7}}, "shares_within_0.3_eV_of_the_valence_band_top_percent": {"I 5p": 79, "Ge 4s": 18, "Ge 4p": 2, "the rest": 1}, "shares_within_0.3_eV_of_the_conduction_band_bottom_percent": {"Ge 4p": 71, "I 5p": 16, "the rest": 12}, "shares_of_the_highest_filled_state_percent": {"I 5p": 79, "Ge 4s": 20, "Ge 4p": 1, "the rest": 1}, "shares_of_the_lowest_empty_state_percent": {"Ge 4p": 75, "I 5p": 12, "the rest": 14}}, "structure": {"cell": {"a": 10.19, "b": 4.445, "c": 16.781}, "sites": [["Rb", "4c", 0.0767, 0.25, 0.1705], ["Ge", "4c", 0.3412, 0.25, 0.9385], ["I", "4c", 0.2098, 0.25, 0.7898], ["I", "4c", 0.3324, 0.25, 0.5014], ["I", "4c", 0.4751, 0.25, 0.1122]], "relaxed_in": "r²SCAN+rVV10", "starting_structure": "a calculated one from the Materials Cloud three-dimensional crystals database, as copied in the data set Massive Atomic Diversity"}, "ground_state": {"method": "r²SCAN+rVV10", "program": "our DFT code", "energy_above_hull_meV_per_atom": 0, "magnetic_order": "none"}, "notes_on_the_results": {"notes": ["Part of Ge 4p lies far down, among the s bands, which pull its lower mark down to −10.8 eV, and can pull its centre too, which comes out at −3.60 eV, so neither is given as a value.", "The highest energy at which Rb 4p holds most of the states is −10.37 eV, and the next band begins 2.55 eV above that.", "The remaining notes are on the crystal's structure and ground state.", "The ground state's band edges weren't searched for again with spin–orbit coupling, so its gap with that may be too wide."]}, "run_times": {"this_property": ["Our DFT code, r²SCAN+rVV10 single point with density of states (20 atoms, 54 k-points, 312-point k-mesh for the density of states): 89 s on 16 vCPUs (AMD EPYC)."]}}